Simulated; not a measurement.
{"formula": "SrMgZn2", "space_group": "Pnma", "property": "electric field gradients and quadrupole couplings", "method": {"name": "r²SCAN", "program": "dft", "known_error": "In our tests on 74 crystals, 83 quadrupole couplings of various elements lay typically 10% from the measured ones, and within 25% four times in five, though small ones can be far off."}, "notes": ["The gradients are for atoms at rest. Vzz is the tensor's principal value of largest size. A coupling is the size of eQVzz/h, for the isotope's tabulated quadrupole moment Q (Stone, IAEA, INDC(NDS)-0833, 2021). A site's number counts its element's sites in the structure's order."], "caution": "Some of these results are doubtful; see the notes after them.", "values": {"sites": {"Sr": {"Vzz_1e21_V_per_m2": -0.78, "asymmetry": 0.87, "isotope": "87Sr", "quadrupole_coupling_size_MHz": 5.72, "highest_NQR_line_MHz": 0.892}, "Mg": {"Vzz_1e21_V_per_m2": 0.96, "asymmetry": 0.64, "isotope": "25Mg", "quadrupole_coupling_size_MHz": 4.63, "highest_NQR_line_MHz": 1.3}, "Zn1": {"Vzz_1e21_V_per_m2": 4.31, "asymmetry": 0.13, "Vzz_axis": "at 87° to its shortest bond (to Zn)", "isotope": "67Zn", "quadrupole_coupling_size_MHz": 12.7, "highest_NQR_line_MHz": 3.8}, "Zn2": {"Vzz_1e21_V_per_m2": 4.41, "asymmetry": 0.06, "Vzz_axis": "at 83° to its shortest bond (to Zn)", "isotope": "67Zn", "quadrupole_coupling_size_MHz": 13.0, "highest_NQR_line_MHz": 3.9}}}, "structure": {"cell": {"a": 8.244, "b": 4.321, "c": 11.124}, "sites": [["Sr", "4c", 0.1422, 0.25, 0.1368], ["Mg", "4c", 0.4943, 0.25, 0.8956], ["Zn", "4c", 0.1668, 0.25, 0.8256], ["Zn", "4c", 0.2352, 0.25, 0.4239]], "relaxed_in": "r²SCAN", "starting_structure": "a calculated one from the Alexandria database"}, "ground_state": {"method": "r²SCAN", "program": "dft", "energy_above_hull_meV_per_atom": 13, "magnetic_order": "none"}, "notes_on_the_results": {"notes": ["At Zn1, a coarser mesh of k-points changes the gradient by 7%.", "At Zn2, a coarser mesh of k-points changes the gradient by 7%.", "At Sr and Mg, a coarser mesh of k-points may change the gradient by up to a quarter, or by 0.04 × 10²¹ V/m² where it is small.", "Where the asymmetry is near 1, Vzz's sign and axis say little."]}, "run_times": {"this_property": ["r²SCAN single point with electric field gradients, 2 runs (16 atoms): 18 s (240 k-points) and 23 s (480 k-points) on 16 vCPUs (AMD EPYC)."]}}